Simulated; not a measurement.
{"formula": "Mg2Ag3Zn", "space_group": "Cmmm", "property": "optical response and colour of a metal", "method": {"name": "r²SCAN", "program": "dft", "known_error": "In our tests on 21 metals, its reflectance near 633 nm missed the measured one by 4 percentage points in the median, but by 19 to 28 in copper, TiN and AuAl₂, and in an earlier test by 38 in VN."}, "notes": ["The spectrum is that of independent particles, without local fields or spin–orbit coupling. The free electrons' damping isn't calculated, but taken as 0.1 eV. The transitions between bands are smeared by 0.1 eV, and their lifetimes, which would smooth peaks and dips, are left out.", "A reflectance is a flat surface's at normal incidence, and the colour is that of its mirror reflection in daylight. They and ε are means over polarisations. The film is free-standing and has that mean ε, and the sunlight is AM1.5G. The sphere is far smaller than the wavelength, and a value for a range is a mean over photon energy. The dip is the lowest clear local minimum from 390 to 750 nm, and its place is only rough.", "r²SCAN puts the filled d bands of Ag too high, so any transitions from them begin too low, in a true metal by some tenths of an eV.", "The lowest plasmon is taken as the first energy at which ε₁ rises through zero with an ε₂ under 2, or under 5 if that zero is sharp. The strongest peak of energy loss can lie far higher. Over 8 eV ε₁ often grazes zero, so the plasmon can be many eV wide, and another zero could have counted. Its energy hasn't been tested against measurement."], "values": {"unscreened_plasma_energy_of_free_electrons_eV": 7.52, "least_unscreened_plasma_energy_over_polarisations_eV": 6.78, "polarisation_of_plasmon_and_onset": "along a", "lowest_plasmon_eV": 8.09, "interband_onset_eV": null, "reflectance_percent": {"450 nm": 75, "550 nm": 62, "633 nm": 66, "650 nm": 69}, "permittivity_at_633_nm": {"ε1": -9.5, "ε2": 11}, "dip_in_reflectance": {"wavelength_nm": 580, "reflectance_percent": 60}, "interband_ε2": {"0.5 eV": 117, "0.75 eV": 60, "1 eV": 17, "1.25 eV": 8.4, "1.5 eV": 6.6, "2 eV": 11, "3 eV": 7.0, "5 eV": 2.3}, "plasmonic_quality_−ε1/ε2_at_633_nm": 0.88, "colour_CIELAB": {"L*": 84, "a*": 3, "b*": -9, "C*": 9}, "sunlight_absorbed_by_an_opaque_piece_percent": 20, "daylight_through_a_10_nm_film_percent": 26, "width_of_hyperbolic_range_eV": 0.0, "absorption_of_a_small_sphere_in_water_um2_per_um3": {"400 to 700 nm": 15, "700 to 1350 nm": 2.0}, "mean_interband_ε2_from_800_to_2500_nm": 36}, "structure": {"cell": {"a": 4.605, "b": 13.759, "c": 3.245}, "sites": [["Mg", "4i", 0, 0.3289, 0], ["Ag", "2c", 0.5, 0, 0.5], ["Ag", "4j", 0, 0.1546, 0.5], ["Zn", "2a", 0, 0, 0]], "relaxed_in": "r²SCAN", "starting_structure": "a calculated one from the Alexandria database"}, "ground_state": {"method": "r²SCAN", "program": "dft", "energy_above_hull_meV_per_atom": 11, "magnetic_order": "none"}, "notes_on_the_results": {"notes": ["The free electrons' plasma energy is 7.52 eV (8.1 along a, 6.8 along b and 7.7 along c). The plasmon is given for light polarised along a, where the crystal conducts best. With the transitions between bands, the lowest plasmon lies at 8.09 eV, where that polarisation's ε₁ rises through zero and ε₂, with the free electrons' part, is 1.6.", "Up to 8 eV, the mean ε₂ of the transitions between bands has a local peak of 17 at 2.4 eV. For light polarised along a, the ε₂ of the transitions between bands is already over 1 at 0.3 eV, the lowest energy that is looked at, so no onset is given. A clear window, in which it stays under 1 just above the plasmon, is looked for only where the plasmon lies under 5 eV.", "At 633 nm, depending on the polarisation, it reflects 63% along a, 69% along b and 66% along c, a contrast of 6 points.", "Between 0.5 and 5 eV, a small sphere of it in water absorbs with its most prominent peak at 4.73 eV, where its cross-section for each volume is 203 μm² per μm³ and ε is −3.1 + 2.3i. The sphere's plasmon needs ε₁ near −3.5 and a small ε₂."]}, "run_times": {"this_property": ["r²SCAN single point with independent-particle optics (6 atoms, 560 k-points, 140-point k-mesh for the optics, 77 bands, k·p interpolation between the k-points): 45 s on 4 vCPUs (AMD EPYC)."]}}